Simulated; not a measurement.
{"formula": "BaPtGa3", "space_group": "I4mm", "property": "orbital make-up of the electronic states", "method": {"name": "r²SCAN, with Löwdin's projections of the states", "program": "our DFT code", "known_error": "In our tests on 61 crystals, our DFT code and VASP agreed within 0.05 eV on a centre and 1 point on a share nine times in ten, but another choice of orbitals often changes a share by 10 to 60% of itself, and typically moves a centre by 0.1 eV, or by 0.3 for an early metal's d and 0.7 for a metal's p."}, "notes": ["Our DFT code projects the states on free atoms' orbitals, made orthogonal by Löwdin's method, and our own script averages over energy, so counts and shares are approximate.", "A shell's centre is the mean energy of the middle 80% of its filled states, over all its element's atoms, and its marks are the means around their 10% and 90% points. Its count includes its share of the bonds, so a formally empty shell has one too.", "Energies are from the Fermi level, and states are counted down to −12 eV, or −17 for Ba 5p, Ga 4s and Ga 4p. A shell may have gaps between its marks, so its centre is a mean and needn't be a level. Weight in a distant band can pull a mark far out, and the centre too.", "Densities of states are of both spins, and are converged to about 5%, except beside narrow peaks and in dips. Those at the Fermi level are averaged over about 0.1 eV, so beside a steep edge they take in its tail.", "The rest of the states lies in shells that aren't named, such as most elements' outer s, or in no orbital, as between the atoms. Most metals' empty p shells aren't projected on, so their neighbours' counts and shares take in part of that weight.", "The empty d shell of Ba is projected on for the shares, and not for the counts.", "The d shell of Ba is wide enough to take in part of the neighbours' states, so its weight at the Fermi level can be too high.", "These states are calculated without spin–orbit coupling, which would split Ba 5p and Pt 5d."], "structure": {"cell": {"a": 4.522, "c": 10.679}, "sites": [["Ba", "2a", 0, 0, 0], ["Pt", "2a", 0, 0, 0.365], ["Ga", "2a", 0, 0, 0.606], ["Ga", "4b", 0, 0.5, 0.2512]], "relaxed_in": "r²SCAN", "starting_structure": "a calculated one from the Alexandria database"}, "values": {"filled_shells": {"Ba 5p": {"electrons_per_atom": 5.9, "centre_eV": -13.21, "lower_mark_eV": -13.4, "upper_mark_eV": -11.7}, "Pt 5d": {"electrons_per_atom": 9.1, "centre_eV": -3.28, "lower_mark_eV": -4.7, "upper_mark_eV": -1.8}, "Ga 4s": {"electrons_per_atom": 1.3, "centre_eV": -6.05, "lower_mark_eV": -8.8, "upper_mark_eV": -1.7}, "Ga 4p": {"electrons_per_atom": 2.2, "centre_eV": -2.97, "lower_mark_eV": -8.4, "upper_mark_eV": -0.4}}, "states_at_the_fermi_level_per_eV_per_atom": 0.46, "mean_states_per_eV_per_atom_in_ranges_from_the_fermi_level": {"−1.5 to 0 eV": 0.5, "−0.3 to 0 eV": 0.45, "0 to 0.3 eV": 0.46, "0 to 1.5 eV": 0.36}, "shares_at_the_fermi_level_percent": {"Ga 4p": 53, "Ba 5d": 22, "Pt 5d": 12, "Ga 4s": 7, "the rest": 6}, "states_at_the_fermi_level_per_eV_per_atom_of_its_element": {"Ba 5d": 0.5, "Pt 5d": 0.27, "Ga 4s": 0.055, "Ga 4p": 0.4}}, "ground_state": {"method": "r²SCAN", "program": "our DFT code", "energy_above_hull_meV_per_atom": 8, "magnetic_order": "none"}, "notes_on_the_results": {"notes": ["Within 1.5 eV of the Fermi level the density of states, per eV and atom and averaged over about 0.1 eV, is highest (0.65) at −0.50 eV. Within 1.5 eV of the Fermi level it is lowest (0.23) at +1.30 eV."]}, "run_times": {"this_property": ["Our DFT code, r²SCAN single point with density of states, 2 runs (5 atoms, 9×9×9 k-mesh, 16×16×16 k-mesh for the density of states): 54 to 62 s each on 4 vCPUs (AMD EPYC).", "Of these, the runs added for the analysis of the shells (methods run: r²SCAN) used 4.1 vCPU-minutes.", "Of these, the runs added for the analysis of the Fermi level (methods run: r²SCAN) used 3.6 vCPU-minutes.", "A calculation may also rest on runs that weren't added for it."]}}